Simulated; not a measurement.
{"formula": "Ag2GeSiSe4", "space_group": "Pmn2_1", "property": "band gap", "method": {"name": "HSE06, without phonons or spin–orbit coupling, but for the values that name the coupling", "program": "dft", "known_error": "In our tests on 80 compounds of Cu or Ag, HSE06 missed the measured gap by 0.35 eV on average, and was usually too narrow."}, "notes": ["HSE06's band edges were sought on its k-mesh, at points where the ground state's bands lie at or near their edges, and where its own levels pointed to a narrower gap. So a place that symmetry doesn't fix is usually taken from those bands, and is only rough.", "Coordinates of k are in the reciprocal axes of the conventional cell."], "structure": {"cell": {"a": 9.203, "b": 6.712, "c": 6.356}, "sites": [["Ag", "4b", 0.253, 0.2, 0], ["Ge", "2a", 0, 0.2827, 0.4635], ["Si", "2a", 0, 0.6548, 0.9952], ["Se", "2a", 0, 0.3349, 0.8665], ["Se", "2a", 0, 0.6455, 0.3615], ["Se", "4b", 0.2101, 0.8092, 0.9084]], "relaxed_in": "r²SCAN+rVV10", "starting_structure": "a calculated one from the Alexandria database"}, "values": {"band_gap_eV": 1.93, "gap_type": "indirect", "valence_top_at": "near k = (0.46, 0.5, 0.03)", "conduction_bottom_at": "near k = (0, 0.5, 0.39)", "least_direct_gap_eV": 2.21, "least_direct_gap_at": "zone-boundary point k = (0.5, 0.5, 0.5)", "band_gap_with_spin_orbit_eV": 1.9}, "ground_state": {"method": "r²SCAN+rVV10", "program": "dft", "energy_above_hull_meV_per_atom": 54, "band_gap_eV": 1.49, "magnetic_order": "none"}, "notes_on_the_results": {"notes": ["The gap with spin–orbit coupling is HSE06's, less the 0.03 eV that the coupling takes from the gap in r²SCAN on this structure."]}, "run_times": {"this_property": ["HSE06 single point with band energies (16 atoms, 54 k-points, bands at 12 k-points): 87 s on 16 vCPUs (AMD EPYC).", "r²SCAN single point, 2 runs (16 atoms): 17 s (24 k-points) and 37 s (96 k-points) on 4 vCPUs (AMD EPYC).", "r²SCAN single point with band energies, 3 runs (16 atoms, 24 k-points): from 17 s (bands at 52 k-points) to 29 s (bands at 87 k-points) on 16 vCPUs (AMD EPYC), summing to 70 s.", "r²SCAN+SOC single point with band energies (16 atoms, 24 k-points, with a search for the band edges over many further k-points): 2.2 min on 16 vCPUs (AMD EPYC).", "Together these used 80 vCPU-minutes.", "Of these, the runs added for a study of the band edges with spin–orbit coupling (methods run: r²SCAN, r²SCAN+SOC) used 57 vCPU-minutes.", "A calculation may also rest on runs that weren't added for it."]}}